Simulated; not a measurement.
{"formula": "C19H17N", "space_group": "P2_1", "property": "spin–orbit splittings at the band edges", "method": {"name": "r²SCAN with spin–orbit coupling", "program": "dft", "known_error": "In our tests on 11 semiconductors with no atom heavier than tellurium, r²SCAN's split-off energies were typically 5% under the measured ones (in Carrier and Wei, arXiv:cond-mat/0403409), while its gaps are usually too narrow, and its spin splittings have had only one test against measurement (Sakano et al., arXiv:1205.3005)."}, "notes": ["The bands, and so the gap, were made self-consistent with spin–orbit coupling, with no atom moved.", "Coordinates of k are in the reciprocal axes of the conventional cell.", "The remaining notes are on the crystal's structure and ground state.", "In a crystal of molecules, the gap in r²SCAN+rVV10 was typically 35 to 45% narrower than by G₀W₀ in our tests."], "structure": {"cell": {"a": 7.96, "b": 7.621, "c": 11.265, "beta": 97.21}, "sites": [["C", "2a", 0.0474, 0, 0.3981], ["C", "2a", 0.0558, 0.8514, 0.321], ["C", "2a", 0.0954, 0.2982, 0.75], ["C", "2a", 0.1088, 0.588, 0.6002], ["C", "2a", 0.1069, 0.9124, -0.0002], ["C", "2a", 0.1521, 0.8532, 0.8911], ["C", "2a", 0.1729, 0.4415, 0.3157], ["C", "2a", 0.1943, 0.0543, 0.473], ["C", "2a", 0.2145, 0.7645, 0.3193], ["C", "2a", 0.2456, 0.3856, 0.7454], ["C", "2a", 0.2165, 0.0208, 0.0726], ["C", "2a", 0.2253, 0.6, 0.2452], ["C", "2a", 0.2527, 0.5316, 0.6695], ["C", "2a", 0.3028, 0.9074, 0.8533], ["C", "2a", 0.3449, 0.9683, 0.4694], ["C", "2a", 0.3549, 0.8255, 0.3913], ["C", "2a", 0.3713, 0.0688, 0.0374], ["C", "2a", 0.4145, 0.0149, 0.9265], ["C", "2a", 0.422, 0.5651, 0.1104], ["H", "2a", -0.0122, 0.8718, 0.0286], ["H", "2a", 0.0432, 0.4549, 0.3366], ["H", "2a", 0.0702, 0.7642, 0.8357], ["H", "2a", 0.0944, 0.1852, 0.8081], ["H", "2a", 0.113, 0.7003, 0.5415], ["H", "2a", 0.1394, 0.6123, 0.1613], ["H", "2a", 0.1831, 0.3211, 0.2647], ["H", "2a", 0.1832, 0.0639, 0.1583], ["H", "2a", 0.1853, 0.1642, 0.5332], ["H", "2a", 0.257, 0.4301, 0.3996], ["H", "2a", 0.3597, 0.3403, 0.7993], ["H", "2a", 0.3376, 0.8658, 0.7677], ["H", "2a", 0.3723, 0.598, 0.6653], ["H", "2a", 0.3218, 0.6005, 0.0378], ["H", "2a", 0.457, 1.0083, 0.5279], ["H", "2a", 0.4591, 0.1498, 0.0951], ["H", "2a", 0.4754, 0.7609, 0.3879], ["N", "2a", 0.3969, 0.5659, 0.2196]], "relaxed_in": "r²SCAN+rVV10", "starting_structure": "a measured one from the Crystallography Open Database"}, "values": {"r²SCAN_gap_without_the_coupling_eV": 2.93, "r²SCAN_gap_with_the_coupling_eV": 2.93, "valence_top_at": "zone-boundary point k = (0.5, 0, −0.5)", "conduction_bottom_at": "near k = (0.5, 0.17, 0)", "valence_spin_splitting_meV": 0, "valence_spin_splitting_coefficient_α_eV_Å": "under 0.05", "conduction_spin_splitting_meV": 0}, "ground_state": {"method": "r²SCAN+rVV10", "program": "dft", "energy_above_hull_meV_per_atom": 158, "magnetic_order": "none"}, "notes_on_the_results": {"notes": ["Without the coupling, neither edge is a threefold level that lies clear of the other bands, so no split-off energy is given.", "Spins at the valence edge: the band's two branches lie within 1 meV of each other. Near the zone-boundary point k = (0.5, 0, −0.5) they have no splitting that is linear in k, or one with a coefficient under 0.05 eV Å.", "Spins at the conduction edge: the band's two branches lie within 1 meV of each other. The edge lies 0.137 Å⁻¹ from the zone-boundary point k = (0.5, 0, 0), where time reversal makes them meet, and 2.3 meV lower than the band there. That is more than the splitting, so the edge has been moved by something else, and no linear coefficient describes it.", "The remaining notes are on the crystal's structure and ground state.", "Its volume ends 8% smaller than in the measured structure from which it began. The calculation leaves out thermal and zero-point expansion."]}, "run_times": {"this_property": ["r²SCAN single point, 2 runs (74 atoms): 12 s (18 k-points) and 20 s (60 k-points) on 16 vCPUs (AMD EPYC).", "r²SCAN single point with band energies, 2 runs (74 atoms, 18 k-points): 25 s (bands at 38 k-points) and 33 s (bands at 70 k-points) on 16 vCPUs (AMD EPYC).", "r²SCAN+SOC single point with band energies (74 atoms, 18 k-points, with a search for the band edges over many further k-points): 2.3 min on 16 vCPUs (AMD EPYC).", "Together these used 61 vCPU-minutes."]}}